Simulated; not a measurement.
{"formula": "PdPuOTe2", "space_group": "P4/nmm", "property": "relaxed structure and formation energy", "method": {"name": "r²SCAN", "program": "dft", "known_error": "On compounds of Pa to Cm in our tests, with or without rVV10, it missed over 50 measured formation enthalpies by 0.07 to 0.08 eV per atom and 147 volumes by 2.2% on average."}, "notes": ["A learned potential took the relaxation's first steps, and DFT finished it. No distortion of lower symmetry was looked for, except any that an order of spins or orbitals brings, so the crystal may be unstable against one.", "The values with spin–orbit coupling rest on a further run, with no atom moved and the spins started along c. All the others leave it out. With Pa to Cm we haven't tested the coupling's effect on the formation energy against measurement, and it can differ much between functionals and between programs.", "The hull is built from a list of measured and predicted phases of these elements, in the same method. Most of those were relaxed by a learned potential and then loosely by DFT, which in a few left the potential's cell as it was.", "In our tests the cohesive energies of 22 transition metals missed by 0.4 eV per atom on average, and a compound carries its elements' errors in proportion.", "In our tests the cohesive energies of Th to Cm missed by up to 1 eV per atom.", "The density takes Pu's mass number as 244.", "The states at the Fermi level are averaged over about 0.1 eV.", "A label such as Te1 counts that element's sites, in the structure's order.", "Our list of phases has no other structure of this formula, so none was compared.", "A partly filled 5f shell has several states in r²SCAN, and a calculation can end in one that is up to 0.1 eV per atom above the lowest, with another gap and another ranking of the magnetic orders. In our tests, r²SCAN's volumes for metals with moments on plutonium ran from 6% too small to 10% too large.", "The moments on plutonium are the spins alone, without the orbital moment, which opposes the spin and is usually as large or larger. The real moments on plutonium, and their order, may be quite different, and in many such metals they vanish. With five 5f electrons plutonium's real moment is about 1 μB at most, and with six it is zero, so a larger spin here doesn't mean a larger real moment.", "Plutonium has no stable isotope, so this crystal is radioactive.", "DFT can miss strong correlation in the 5f bands of plutonium, so the real states at the Fermi level may be quite different.", "r²SCAN can give a metal moments that are too large, or that the real one lacks, and can choose the wrong order."], "caution": "Some of these results are doubtful; see the notes after them.", "structure": {"origin_choice": 2, "cell": {"a": 3.961, "c": 14.153}, "sites": [["Pd", "2c", 0.25, 0.25, 0.3972], ["Pu", "2c", 0.25, 0.25, 0.9131], ["O", "2a", 0.75, 0.25, 0], ["Te", "2c", 0.25, 0.25, 0.2076], ["Te", "2c", 0.25, 0.25, 0.5839]], "relaxed_in": "r²SCAN", "before_relaxation": {"source": "a calculated one from the Alexandria database", "space_group": "P4/nmm", "origin_choice": 2, "cell": {"a": 3.951, "c": 14.274}, "sites": [["Pd", "2c", 0.25, 0.25, 0.3959], ["Pu", "2c", 0.25, 0.25, 0.9164], ["O", "2a", 0.75, 0.25, 0], ["Te", "2c", 0.25, 0.25, 0.2075], ["Te", "2c", 0.25, 0.25, 0.5833]]}}, "values": {"formation_energy_eV_per_atom": -1.628, "energy_above_hull_meV_per_atom": 3, "cohesive_energy_eV_per_atom": 4.57, "band_gap_eV": 0.0, "states_at_fermi_level_per_eV_per_atom": 0.94, "unenhanced_sommerfeld_coefficient_mJ_per_K2_per_mol_of_atoms": 2.2, "density_g_per_cm3": 9.3, "volume_Å3_per_atom": 22.2, "magnetic_order": "ferromagnetic", "kind_of_order_is_decided_in_this_method": false, "net_moment_μB_per_formula_unit": 4.51, "formation_energy_with_spin_orbit_eV_per_atom": -1.629, "band_gap_with_spin_orbit_eV": 0.0, "states_at_fermi_level_with_spin_orbit_per_eV_per_atom": 0.87, "dimensions_of_bonding": 3, "is_polar": false, "nearest_neighbours_Å": {"Pu–O": 2.33, "Pd–Te": 2.64}, "neighbours": {"Pd": "6 Te (1 at 2.64, 1 at 2.68 and 4 at 2.81 Å) [PdTe₆ octahedron, angles 85 to 95°]", "Pu": "4 O at 2.33 Å and 4 Te at 3.28 Å [PuO₄Te₄ square antiprism]", "O": "4 Pu at 2.33 Å", "Te1": "1 Pd at 2.68 Å and 4 Pu at 3.28 Å", "Te2": "5 Pd (1 at 2.64 and 4 at 2.81 Å)"}, "shortest_distances_of_other_pairs_Å": {"Pu–Pu": 3.73, "Pd–Pd": 3.96}, "lowest_mixture_of_other_formulas": [{"formula": "Pu2O2Te", "space_group": "I4/mmm", "share_of_atoms": 0.5, "formation_energy_eV_per_atom": -2.911, "structure_is_from": "the Materials Project"}, {"formula": "PdTe2", "space_group": "P-3m1", "share_of_atoms": 0.375, "formation_energy_eV_per_atom": -0.334, "structure_is_from": "the Materials Project"}, {"formula": "Pd3Te2", "space_group": "R32", "share_of_atoms": 0.125, "formation_energy_eV_per_atom": -0.398, "structure_is_from": "OQMD"}], "energy_above_that_mixture_meV_per_atom": 3}, "notes_on_the_results": {"notes": ["Through its 6 Te, Pd shares edges with 8 Pd, and corners with 4 Pd (Pd–Te–Pd 169°) and 4 Pu. Through its 4 O and 4 Te, Pu shares faces with 4 Pu, edges with 4 Pu, and corners with 4 Pd and 4 Pu.", "The formation energy is relative to fcc Pd (ferromagnetic in r²SCAN, unlike the real metal; the moments lower that metal by about 10 meV per Pd atom), distorted δ-Pu (not its usual form, antiferromagnetic in r²SCAN, unlike the real metal), O₂ molecules and trigonal Te.", "The magnetic order is undecided, since an order that lay near or below parallel spins in rougher runs has no final run on this structure.", "A distortion to a lower symmetry shifts atoms by up to 0.05 Å, which is averaged out in the structure that is given. Before that averaging, Pu has 4 O (1 at 2.31, 2 at 2.33 and 1 at 2.36 Å)."]}, "run_times": {"relaxation_and_ground_state": ["The learned potential PET-OMat, first guess at the structure, which DFT may not use (10 atoms): 7 s on 4 vCPUs (AMD EPYC).", "r²SCAN single point, 11 runs (10 atoms, spin-polarised): from 40 s (243 k-points, light settings) to 2.0 min (50 k-points, light settings) on 4 vCPUs, summing to 11 min.", "r²SCAN single point, 13 runs (spin-polarised): from 24 s (10 atoms, 392 k-points) to 16 min (20 atoms, 210 k-points) on 16 vCPUs, summing to 55 min.", "r²SCAN relaxation, 9 runs (spin-polarised): from 1.7 min (10 atoms, 196 k-points, 8 steps) to 65 min (20 atoms, 200 k-points, 9 steps) on 16 vCPUs, summing to 1.9 h.", "r²SCAN relaxation (20 atoms, 84 k-points, spin-polarised, 7 steps): 14 min on 32 vCPUs (Intel Xeon).", "r²SCAN single point with band energies (10 atoms, 392 k-points, bands at 298 k-points, spin-polarised): 95 s on 16 vCPUs (AMD EPYC).", "r²SCAN single point with density of states (10 atoms, 98 k-points, 784-point k-mesh for the density of states, spin-polarised): 28 s on 16 vCPUs (AMD EPYC).", "r²SCAN+SOC single point with density of states (10 atoms, 98 k-points, 784-point k-mesh for the density of states): 7.9 min on 16 vCPUs (Intel Xeon).", "Together these used 57 vCPU-hours."]}}